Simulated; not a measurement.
{"series": "The ions of Ni(OH)₂₋ₙ(dmap)ₙ, in the gas", "what_changes": "the number of OH ligands that dmap replaces, n", "about": "These values are gathered from the members' own records, and the series may have further members that aren't given here. A pair of members is compared in the methods that have both. The methods disagree on it if two put it in opposite orders, each by more than any stated margin, and it's otherwise too close to tell if one is within that margin. Signs are counted likewise. A percentage is null where the mean size is within the margin. Agreement between methods doesn't show that they're right.", "quantities": [{"quantity": "the vertical ionisation energy, in eV", "methods_and_checks": ["Single points in PySCF, in a triple-zeta basis with diffuse functions (quadruple zeta for CCSD(T)), on ωB97X-D3(BJ) structures, with a shared spin–orbit shift and, unless the value is vertical, zero-point energy. A member may never have been made. The check that follows covers only the members that are marked as within it. On 24 measured vertical ionisation energies of transition metals' compounds (d⁰ and d¹⁰ halides and oxides, metallocenes and two carbonyls), ωB97M-V is off by a mean of 0.22 eV (2.3%), which passes the limit of 5% that was set beforehand, as do its trends."], "members": [{"member": "Ni(OH)2", "note": "In B2GP-PLYP-D3(BJ), Ni(OH)2⁺ at the neutral's structure slid away from the electronic state that it started in.", "ωB97M-V": 10.58, "PBE0-D3(BJ)": 10.25, "r²SCAN-D4": 9.98, "B2GP-PLYP-D3(BJ)": 10.9, "CCSD(T)": 10.71}, {"member": "Ni(OH)(dmap)", "note": "In ωB97M-V, Ni(OH)(dmap)⁺ at the neutral's structure is a mixture of spins (⟨S²⟩ is 1.08, against 0.75 for a pure doublet), and no energy is corrected for that. In B2GP-PLYP-D3(BJ), Ni(OH)(dmap)⁺ at the neutral's structure slid away from the electronic state that it started in.", "ωB97M-V": 8.62, "PBE0-D3(BJ)": 8.31, "r²SCAN-D4": 7.76, "B2GP-PLYP-D3(BJ)": 8.99}, {"member": "Ni(dmap)2", "note": "In the reference determinant of B2GP-PLYP-D3(BJ), Ni(dmap)2⁺ at the neutral's structure is a mixture of spins (⟨S²⟩ is 1.03, against 0.75 for a pure doublet), which makes B2GP-PLYP-D3(BJ) less sure.", "ωB97M-V": 6.66, "PBE0-D3(BJ)": 6.3, "r²SCAN-D4": 5.86, "B2GP-PLYP-D3(BJ)": 6.62}], "agreement": {"margin": 0.05, "all methods": {"on_each_member's_sign": {"agree": 3, "disagree": 0}, "on_each_pair's_order": {"agree": 3, "disagree": 0}}, "PBE0-D3(BJ) against ωB97M-V": {"on_each_member's_sign": {"agree": 3, "disagree": 0}, "on_each_pair's_order": {"agree": 3, "disagree": 0}, "mean_difference": -0.333, "mean_absolute_difference_as_percent_of_the_mean_size": 3.9, "mean_absolute_difference_in_changes_between_members_as_percent_of_their_mean_size": 1.3}, "r²SCAN-D4 against ωB97M-V": {"on_each_member's_sign": {"agree": 3, "disagree": 0}, "on_each_pair's_order": {"agree": 3, "disagree": 0}, "mean_difference": -0.753, "mean_absolute_difference_as_percent_of_the_mean_size": 8.7, "mean_absolute_difference_in_changes_between_members_as_percent_of_their_mean_size": 6.6}, "B2GP-PLYP-D3(BJ) against ωB97M-V": {"on_each_member's_sign": {"agree": 3, "disagree": 0}, "on_each_pair's_order": {"agree": 3, "disagree": 0}, "mean_difference": 0.217, "mean_absolute_difference_as_percent_of_the_mean_size": 2.8, "mean_absolute_difference_in_changes_between_members_as_percent_of_their_mean_size": 10.5}}}, {"quantity": "the adiabatic ionisation energy, in eV", "methods_and_checks": ["Single points in PySCF, in a triple-zeta basis with diffuse functions (quadruple zeta for CCSD(T)), on ωB97X-D3(BJ) structures, with a shared spin–orbit shift and, unless the value is vertical, zero-point energy. A member may never have been made. Each ion has the lowest form that any start reached. Other isomers weren't searched for, and may lie lower. The check that follows covers only the members that are marked as within it. On 23 measured adiabatic ionisation energies of transition metals' compounds (small oxides, carbonyls, Cp compounds and three monofluorides), ωB97M-V is off by a mean of 0.22 eV (2.9%), which passes the limit of 5% that was set beforehand, as do its trends."], "members": [{"member": "Ni(OH)2", "ωB97M-V": 10.25, "PBE0-D3(BJ)": 9.98, "r²SCAN-D4": 9.71, "B2GP-PLYP-D3(BJ)": 10.73, "CCSD(T)": 10.38}, {"member": "Ni(OH)(dmap)", "note": "In the reference determinant of B2GP-PLYP-D3(BJ), Ni(OH)(dmap)⁺ is a mixture of spins (⟨S²⟩ is 1.30, against 0.75 for a pure doublet), which makes B2GP-PLYP-D3(BJ) less sure.", "ωB97M-V": 8.12, "PBE0-D3(BJ)": 7.88, "r²SCAN-D4": 7.36, "B2GP-PLYP-D3(BJ)": 8.39}, {"member": "Ni(dmap)2", "ωB97M-V": 6.4, "PBE0-D3(BJ)": 6.07, "r²SCAN-D4": 5.67, "B2GP-PLYP-D3(BJ)": 6.24}], "agreement": {"margin": 0.05, "all methods": {"on_each_member's_sign": {"agree": 3, "disagree": 0}, "on_each_pair's_order": {"agree": 3, "disagree": 0}}, "PBE0-D3(BJ) against ωB97M-V": {"on_each_member's_sign": {"agree": 3, "disagree": 0}, "on_each_pair's_order": {"agree": 3, "disagree": 0}, "mean_difference": -0.28, "mean_absolute_difference_as_percent_of_the_mean_size": 3.4, "mean_absolute_difference_in_changes_between_members_as_percent_of_their_mean_size": 2.3}, "r²SCAN-D4 against ωB97M-V": {"on_each_member's_sign": {"agree": 3, "disagree": 0}, "on_each_pair's_order": {"agree": 3, "disagree": 0}, "mean_difference": -0.677, "mean_absolute_difference_as_percent_of_the_mean_size": 8.2, "mean_absolute_difference_in_changes_between_members_as_percent_of_their_mean_size": 5.7}, "B2GP-PLYP-D3(BJ) against ωB97M-V": {"on_each_member's_sign": {"agree": 3, "disagree": 0}, "on_each_pair's_order": {"agree": 3, "disagree": 0}, "mean_difference": 0.197, "mean_absolute_difference_as_percent_of_the_mean_size": 3.7, "mean_absolute_difference_in_changes_between_members_as_percent_of_their_mean_size": 16.6}}}, {"quantity": "the adiabatic electron affinity, in eV", "methods_and_checks": ["Single points in PySCF, in a triple-zeta basis with diffuse functions (quadruple zeta for CCSD(T)), on ωB97X-D3(BJ) structures, with a shared spin–orbit shift and, unless the value is vertical, zero-point energy. A member may never have been made. Each ion has the lowest form that any start reached. Other isomers weren't searched for, and may lie lower. The check that follows covers only the members that are marked as within it. On 36 measured adiabatic electron affinities of transition metals' compounds (mostly oxides and carbonyls, with only two halides), ωB97M-V is off by a mean of 0.20 eV (9.8%), which passes the limit of 12% that was set beforehand, as do its trends."], "members": [{"member": "Ni(OH)2", "note": "In the reference determinant of B2GP-PLYP-D3(BJ), Ni(OH)2⁻ is a mixture of spins (⟨S²⟩ is 1.22, against 0.75 for a pure doublet), which makes B2GP-PLYP-D3(BJ) less sure.", "ωB97M-V": 1.62, "PBE0-D3(BJ)": 1.53, "r²SCAN-D4": 1.54, "B2GP-PLYP-D3(BJ)": 1.58, "CCSD(T)": 1.76}, {"member": "Ni(OH)(dmap)", "note": "In the reference determinant of B2GP-PLYP-D3(BJ), Ni(OH)(dmap)⁻ is a mixture of spins (⟨S²⟩ is 1.51, against 0.75 for a pure doublet), which makes B2GP-PLYP-D3(BJ) less sure. In B2GP-PLYP-D3(BJ), Ni(OH)(dmap)⁻ slid away from the electronic state that it started in.", "ωB97M-V": 0.59, "PBE0-D3(BJ)": 0.47, "r²SCAN-D4": 0.45, "B2GP-PLYP-D3(BJ)": -0.08}, {"member": "Ni(dmap)2", "ωB97M-V": 0.16, "PBE0-D3(BJ)": 0.17, "r²SCAN-D4": 0.04, "B2GP-PLYP-D3(BJ)": 0.52}], "agreement": {"margin": 0.05, "all methods": {"on_each_member's_sign": {"agree": 1, "disagree": 1, "too_close_to_tell": 1}, "on_each_pair's_order": {"agree": 2, "disagree": 1}}, "PBE0-D3(BJ) against ωB97M-V": {"on_each_member's_sign": {"agree": 3, "disagree": 0}, "on_each_pair's_order": {"agree": 3, "disagree": 0}, "mean_difference": -0.0667, "mean_absolute_difference_as_percent_of_the_mean_size": 9.3, "mean_absolute_difference_in_changes_between_members_as_percent_of_their_mean_size": 8.9}, "r²SCAN-D4 against ωB97M-V": {"on_each_member's_sign": {"agree": 2, "disagree": 0, "too_close_to_tell": 1}, "on_each_pair's_order": {"agree": 3, "disagree": 0}, "mean_difference": -0.113, "mean_absolute_difference_as_percent_of_the_mean_size": 14.3, "mean_absolute_difference_in_changes_between_members_as_percent_of_their_mean_size": 4.1}, "B2GP-PLYP-D3(BJ) against ωB97M-V": {"on_each_member's_sign": {"agree": 2, "disagree": 1}, "on_each_pair's_order": {"agree": 2, "disagree": 1}, "mean_difference": -0.117, "mean_absolute_difference_as_percent_of_the_mean_size": 45.1, "mean_absolute_difference_in_changes_between_members_as_percent_of_their_mean_size": 70.5}}}, {"quantity": "the peak of the total cross section for ionisation by electrons, in Å²", "methods_and_checks": ["The binary-encounter-Bethe (BEB) model, on PySCF's Hartree–Fock orbitals with its threshold moved to DFT's ionisation energy, or on G₀W₀'s levels from ωB97X-D3(BJ). Both have core potentials beyond Ne. On 1 measured peak cross section of a transition metal's compound, BEB on Hartree–Fock's levels is off by 0.30 Å² (2.0%), but that is too few to judge."], "members": [{"member": "Ni(OH)2", "BEB on Hartree–Fock's levels": 6.48, "BEB on G₀W₀'s levels": 7.74}, {"member": "Ni(OH)(dmap)", "BEB on Hartree–Fock's levels": 19.7, "BEB on G₀W₀'s levels": 23.5}, {"member": "Ni(dmap)2", "BEB on Hartree–Fock's levels": 34.6, "BEB on G₀W₀'s levels": 42.6}], "agreement": {"BEB on G₀W₀'s levels against BEB on Hartree–Fock's levels": {"on_each_member's_sign": {"agree": 3, "disagree": 0}, "on_each_pair's_order": {"agree": 3, "disagree": 0}, "mean_difference": 4.35, "mean_absolute_difference_as_percent_of_the_mean_size": 21.5, "mean_absolute_difference_in_changes_between_members_as_percent_of_their_mean_size": 24.0}}}, {"quantity": "the mean static electronic polarisability, in Å³", "methods_and_checks": ["ωB97M-V without its VV10 term, in PySCF, with all electrons in x2c-TZVPPall and diffuse functions. The polarisability is the electronic part alone, from the dipole in small static fields. The check that follows covers only the members that are marked as within it. On 16 measured polarisabilities (of hydrides, halides, three metallocenes and OsO4), ωB97M-V is off by a mean of 0.31 Å³ (3.6%), which passes the limit of 6% that was set beforehand, as do its trends."], "members": [{"member": "Ni(OH)2", "ωB97M-V": 5.28}, {"member": "Ni(OH)(dmap)", "ωB97M-V": 15.5}, {"member": "Ni(dmap)2", "ωB97M-V": 25.8}]}]}